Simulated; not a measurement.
{"property": "core-level binding energies and their shifts (XPS)", "surface": "Si(100)-(2×1), with one OH and one H on each dimer, and every OH on the same side of the row", "species": "HCOOH (formic acid), after a reaction on the surface. 1 of its O is bonded to 1 Si of the surface; its C is bonded to 1 Si of the surface. It has gone into one of the slab's bonds. Within the slab 1 Si–Si bond opened.", "structure_from": "r²SCAN+rVV10 in our DFT code relaxed it, after a search with a learned potential. That search was for the whole adsorbate and met this product on the way, so other products may lie lower, and the barrier to it wasn't calculated. In that functional it lies at -1.04 eV from the clean slab and the free adsorbate.", "series": ["Core levels of the products of the adsorption of the carboxylic acids, RCOOH, on Si(100)-(2×1), with one OH and one H on each dimer, and every OH on the same side of the row, changing the group R", "Core levels of the products of the adsorption of HCOOH on the hydroxylated (100) faces of Si and Ge, changing the share of Ge", "Core levels of the products of the adsorption of HCOOH on Si(100), changing how the surface is ended"], "slab": "The slab was cut from the bulk crystal, with 7 atomic layers and an H-capped back. The lowest 2 layers and their H are held. The best arrangements from annealing with the learned potential PET-MAD-S were at most 0.01 eV lower in DFT. Here its cell has 56 Si, 26 H, 6 O and C in all, on 1.18 nm², which makes 0.85 of the added species per nm². The clean face is metastable, as a rearranged form of a slab of 84 atoms lies about 0.8 eV lower in r²SCAN+rVV10.", "definition": "A binding energy is the energy that takes one electron out of that atom's core shell, with the other electrons relaxed and the nuclei held, as in the main line of an X-ray photoelectron spectrum (XPS). It counts from the clean face's vacuum level, with the substrate's own lines held where they are on the clean face, as spectra are aligned in practice. A measured spectrum counts from the sample's Fermi level, and so lies several eV lower, so it's the distances between the lines here, the substrate's included, that compare with one. A shift is this line less the other, so that a positive one is a higher binding energy. Its initial-state part is the change in the depth of the shell's Kohn–Sham level without a hole, and its final-state part is the rest, which is negative where the hole is better screened. Satellites, multiplets and vibrations are left out.", "method": "Plane-wave PAW DFT in VASP 6.6.1, in r²SCAN, HSE06 and PBEsol, all on that one structure, with a cutoff of 450 eV, real-space projectors, Gaussian smearing of 0.05 eV, a shifted 2×2 mesh, and the Coulomb kernel cut off across the vacuum. The PAW files are Si_GW, H, O and C. Each energy is the difference of two self-consistent total energies, with and without the hole (ΔSCF). The hole is spherical and has no spin, and the rest of the core is frozen. The runs have no spin. The electron leaves the slab. Our own classical correction turns the thin slab, with a hole in every cell, into a thick solid with one hole. It treats the hole as a charge in a layered dielectric (after Komsa and Pasquarello, Phys. Rev. Lett. 110, 095505, 2013), whose permittivity is the slab's own answer to a field in r²SCAN. With a hole the bands' fillings are held, with few or no empty bands, so VASP's warnings of too few bands and of their order are expected. The energy is minimised until a step gains under 3 meV, or for at most 16 steps (twice, if those still gain over 30), in PBEsol from the ground state's orbitals, and then in each other functional from the last one's. That aims at the state which grows out of the ground state, though where the hole pulls an empty level down, electrons can drift into it. HSE06 took one point of that mesh, plus r²SCAN's change from there to the whole mesh. Charges are Bader's, from critic2, and count the hole's own. They're only a rough guide to a shift, since a hole makes its atom's basin swell, and the border between two atoms of one element moves easily. So a species' gain of Bader electrons overstates what the hole draws from the slab, most of all where its atom is bonded to the surface. A bond here is a distance within about 0.4 Å of the sum of two covalent radii.", "scale": "The calculation gives only differences, so each functional is made to match one measured line of each element, which no shift depends on: O 1s at 539.9 eV in H2O gas (as given by Ozaki et al., 2016); C 1s at 290.84 eV in CH4 gas (as given by Wang and Chong, 2025); Si 2p3/2 at 107.1 eV in SiH4 gas (our estimate from the 107.3 eV that Ozaki et al., 2016 give for Si 2p, which we take for the doublet's centre).", "known_errors": "Our lab check was on bare and ended faces of Si, Ge, diamond and SiC, small organic molecules on Si and Ge, and bare III–V faces. r²SCAN missed 31 measured shifts between two lines of one element in one sample by 0.12 eV on average, or 25% of their mean size (HSE06 by 0.12 eV and PBEsol by 0.14 eV), and by 0.6 at most, and had the right sign in 24 of the 25 of 0.2 eV or more. It missed 6 distances between lines of unlike elements by 0.17 eV on average, or 0.06% (HSE06 by 0.16 eV and PBEsol by 0.24 eV), and by 0.3 at most. In a change of those from one species or surface to another it missed by 0.23 eV, or 25% of the changes' mean size. That met our own marks. On the molecules by which we chose the PAW files, r²SCAN's shifts differed on average from those of all-electron PySCF, whose whole core relaxes, by 0.03 eV for O (2%; 8 molecules; 0.05 eV in the final-state part alone), 0.05 eV for C (1%; 10 molecules; 0.03 eV in the final-state part alone) and 0.18 eV for Si (7%; 6 molecules; 0.11 eV in the final-state part alone). In tests on a few insulators and semiconductors, a line moved by 0.03 eV on average and 0.16 at most with the holes twice as far apart, at the same coverage (21 holes, in PBEsol); by 0.03 eV on average and 0.10 at most with a thicker slab (9 holes, in PBEsol); by 0.01 eV on average and 0.08 at most with a finer k-mesh (15 holes, in PBEsol); by 0.03 eV on average and 0.13 at most with a cutoff of 600 eV and exact projectors (9 holes, in r²SCAN). No shift of a surface species from a free molecule was checked against measurements, and such a one also has the error of the face's vacuum level. The lines are for this coverage, and include the field of the species in the other cells. In three PBEsol tests outside metals, a quarter of the coverage moved a line by 0.14 to 0.37 eV, or 14 to 27% of the species' change to the vacuum level. A line also depends on its structure: bonds 0.02 Å shorter moved one molecule's Hf 4f by 0.22 eV.", "substrate": {"about": "Its own lines are of a hole on one atom near the clean slab's middle, which is only 6 Å under its outermost atoms, moved by their initial-state shifts to the mean of that element's atoms there.", "binding_energy_eV": {"Si 2p3/2": {"r²SCAN": 103.57, "HSE06": 103.68, "PBEsol": 103.71}}, "standard_deviation_of_those_atoms'_levels_in_r²SCAN_eV": {"Si": 0.15}, "electronic_permittivity_in_the_slab's_middle_in_r²SCAN": 11.2, "change_of_the_vacuum_level_from_the_clean_face's_in_r²SCAN_eV": -0.25}, "lines": [{"line": "O 1s", "atom": "O1", "which_is": "O in CH2O2, bonded to C, and to Si of the surface", "atoms_like_it_with_itself": 1, "bond_lengths_ang": {"C": [1.41], "surface Si": [1.65]}, "height_over_the_clean_face's_outermost_heavy_atom_ang": -0.4, "binding_energy_eV": {"r²SCAN": 536.26, "HSE06": 536.23, "PBEsol": 536.31}, "shifts": [{"from": "free HCOOH's O bonded to C", "eV": {"HSE06": -2.65, "PBEsol": -2.65}, "initial-state_part_in_r²SCAN_eV": 0.2, "final-state_part_in_r²SCAN_eV": -2.82}], "in_r²SCAN": {"bader_charge_without_and_with_the_hole_e": [-1.41, -0.82], "species'_gain_of_bader_electrons_with_the_hole": 0.32, "correction_for_the_hole's_images_already_included_eV": 2.52}}, {"line": "C 1s", "atom": "C2", "which_is": "C in CH2O2, bonded to H and 2 O, and to Si of the surface", "atoms_like_it_with_itself": 1, "bond_lengths_ang": {"H": [1.1], "O": [1.41, 1.41], "surface Si": [1.94]}, "height_over_the_clean_face's_outermost_heavy_atom_ang": -0.1, "binding_energy_eV": {"r²SCAN": 291.62, "HSE06": 291.71, "PBEsol": 291.59}, "shifts": [{"from": "free HCOOH's C bonded to H and 2 O", "eV": {"r²SCAN": -4.11, "HSE06": -4.21, "PBEsol": -4.0}, "initial-state_part_in_r²SCAN_eV": -0.86, "final-state_part_in_r²SCAN_eV": -3.25}], "in_r²SCAN": {"bader_charge_without_and_with_the_hole_e": [0.44, -0.22], "species'_gain_of_bader_electrons_with_the_hole": 0.37, "correction_for_the_hole's_images_already_included_eV": 2.57}}, {"line": "O 1s", "atom": "O3", "which_is": "O in CH2O2, bonded to H and C", "atoms_like_it_with_itself": 1, "bond_lengths_ang": {"H": [0.97], "C": [1.41]}, "height_over_the_clean_face's_outermost_heavy_atom_ang": 0.2, "binding_energy_eV": {"r²SCAN": 537.46, "HSE06": 537.45, "PBEsol": 537.46}, "shifts": [{"from": "free HCOOH's O bonded to H and C", "eV": {"r²SCAN": -3.3, "HSE06": -3.3, "PBEsol": -3.3}, "initial-state_part_in_r²SCAN_eV": -0.98, "final-state_part_in_r²SCAN_eV": -2.32}], "in_r²SCAN": {"bader_charge_without_and_with_the_hole_e": [-1.18, -0.72], "species'_gain_of_bader_electrons_with_the_hole": 0.26, "correction_for_the_hole's_images_already_included_eV": 2.68}}, {"line": "Si 2p3/2", "atom": "Si4", "which_is": "surface Si bonded to H and 2 Si, and to C of the species", "atoms_like_it_with_itself": 1, "bond_lengths_ang": {"H": [1.49], "Si": [2.34, 2.36], "species C": [1.94]}, "height_over_the_clean_face's_outermost_heavy_atom_ang": -1.4, "binding_energy_eV": {"r²SCAN": 104.05, "HSE06": 104.13, "PBEsol": 104.09}, "shifts": [{"from": "the substrate's own line", "eV": {"r²SCAN": 0.48, "HSE06": 0.45, "PBEsol": 0.38}, "initial-state_part_in_r²SCAN_eV": -0.02, "final-state_part_in_r²SCAN_eV": 0.5}], "in_r²SCAN": {"bader_charge_without_and_with_the_hole_e": [1.25, -0.01], "correction_for_the_hole's_images_already_included_eV": 2.38}}, {"line": "Si 2p3/2", "atom": "Si5", "which_is": "surface Si bonded to O and 2 Si, and to O of the species", "atoms_like_it_with_itself": 1, "bond_lengths_ang": {"O": [1.65], "Si": [2.33, 2.36], "species O": [1.65]}, "height_over_the_clean_face's_outermost_heavy_atom_ang": -1.4, "binding_energy_eV": {"r²SCAN": 105.25, "HSE06": 105.34, "PBEsol": 105.2}, "shifts": [{"from": "the substrate's own line", "eV": {"r²SCAN": 1.68, "HSE06": 1.65, "PBEsol": 1.49}, "initial-state_part_in_r²SCAN_eV": 0.91, "final-state_part_in_r²SCAN_eV": 0.77}], "in_r²SCAN": {"bader_charge_without_and_with_the_hole_e": [1.62, 0.86], "correction_for_the_hole's_images_already_included_eV": 2.37}}], "agreement_of_the_functionals": {"shifts_whose_sign_they_agree_on": 5, "shifts_whose_sign_they_disagree_on": 0, "their_mean_span": "0.10 eV, or 4% of the shifts' mean size"}, "clean_face's_top_atoms'_binding_energies_in_r²SCAN_eV": ["O bonded to H and Si, 0.0 Å deep: 536.60", "Si bonded to O and 3 Si, 1.5 Å deep: 104.55", "Si bonded to H and 3 Si, 1.5 Å deep: 103.77", "Si bonded to 4 Si, 2.8 Å deep: 103.48"], "structure": {"about": "In Å, with z along the outward normal. The atoms with lines are numbered, and the rest of the species and the slab's nearest atoms follow.", "cell_ang": [[10.872, 0.0, 0.0], [0.0, 10.872, 0.0], [0.0, 0.0, 22.0]], "atoms": ["O1 0.00 0.00 0.00", "C2 0.41 -1.30 0.36", "O3 -0.69 -2.14 0.62", "Si4 1.47 -2.18 -1.01", "Si5 -1.15 0.61 -1.03", "H -1.19 -1.78 1.37", "H 1.02 -1.17 1.26", "H 2.39 -3.10 -0.28", "O -2.25 1.43 -0.12", "H -1.92 2.17 0.40", "Si 0.16 1.99 -2.38", "Si 0.05 -3.48 -2.35", "Si -2.53 -0.83 -2.30", "Si 2.77 -0.71 -2.31", "H -1.40 -4.82 0.26", "O -3.82 -2.31 0.51", "Si -1.75 -4.38 -1.12", "H -4.28 -1.48 0.64", "Si -3.43 -2.65 -1.09"]}, "run_times": ["the ground state of a slab in VASP, in PBEsol and then r²SCAN, with its answer to a field (89 atoms): 427 s on 16 vCPUs (AMD EPYC).", "the ground state of a slab in VASP, in PBEsol and then r²SCAN and then HSE06 (89 atoms): 417 s on 16 vCPUs (AMD EPYC).", "a core hole of a slab in VASP, in PBEsol and then r²SCAN, 5 runs (89 atoms): 229 to 347 s each on 16 vCPUs (AMD EPYC).", "a core hole of a slab in VASP, in PBEsol and then r²SCAN and then HSE06, 5 runs (89 atoms): 273 to 514 s each on 16 vCPUs (AMD EPYC, Intel Xeon)."]}